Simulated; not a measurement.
{"formula": "TiSnF6", "space_group": "Fm-3m", "property": "large polarons", "method": {"name": "r²SCAN, by Fröhlich's model and Feynman's solution of it, from the band masses, the Born charges and the vibrations at Γ", "program": "dft", "known_error": "In our tests on six simple semiconductors and halides, the electrons' coupling lay within 20% of the value that follows from measurements in five (listed by Devreese, arXiv:cond-mat/0004497) and was half of it in CuCl (whose measured phonon we took from memory), and holes, edges of d or f bands and compounds of Pb, Bi or Po weren't tested."}, "notes": ["Spin–orbit coupling is left out. Where an edge is made of the levels of Sn, other than s levels, it can change that carrier's mass severalfold, and the other values change with the mass.", "Masses are in electron masses, at the polar phonons' energy from each band edge, and α is the Fröhlich coupling. The model leaves out short-range forces, which can trap a carrier whatever its α.", "The remaining notes are on the crystal's structure and ground state.", "The gap of a halide in r²SCAN is typically 25 to 35% too narrow, by our tests."], "caution": "Some of these results are doubtful; see the notes after them.", "values": {"electron_frohlich_coupling": null, "electron_polaron_binding_meV": null, "electron_polaron_mass_m_e": null, "hole_frohlich_coupling": null, "hole_polaron_binding_meV": null, "hole_polaron_mass_m_e": null, "mean_longitudinal_polar_phonon_meV": null}, "structure": {"cell": {"a": 8.523}, "sites": [["Ti", "4a", 0, 0, 0], ["Sn", "4b", 0.5, 0.5, 0.5], ["F", "24e", 0.22, 0, 0]], "relaxed_in": "r²SCAN", "starting_structure": "a calculated one, made by putting other elements into a structure from the Materials Project or the Crystallography Open Database and relaxing it with the learned potential PET-OMat"}, "ground_state": {"method": "r²SCAN", "program": "dft", "energy_above_hull_meV_per_atom": 49, "magnetic_order": "none"}, "notes_on_the_results": {"notes": ["A vibration at Γ is imaginary, at 30i cm⁻¹, so the crystal would distort. That vibration's kinetic energy is 100% F.", "ε∞ is 2.66. What follows is for the undistorted crystal, and leaves out any vibration that stays imaginary with the long wave's own field. By the others, 1/ε∞ − 1/ε₀, as a mean over directions, is 0.347. The longitudinal polar modes that screen most lie between 22 and 82 meV. One mean stands for them only roughly. Of all this, only ε∞ counts as a value.", "Electrons, at L: the conductivity mass is 7.6, and α uses ⟨√m⟩² = 8.6. Summed over the polar modes, α is 17.82, and with a mean phonon of 49 meV the length √(ħ/2mω) is 3.0 Å. The polaron is bound by 1780 meV, and its mass is 21000. With the band's anisotropy, the coupling is taken to add to the polaron's mass as α = 19.84 would in a round band. The polaron's binding and mass are unsure, since so strongly coupled a carrier may well trap itself and hop, which a large polaron's model doesn't describe. None of these numbers for the electrons counts as a value, since the crystal would distort.", "Holes, at L: the conductivity mass is 0.69, and α uses ⟨√m⟩² = 0.70. Summed over the polar modes, α is 5.11, and with a mean phonon of 49 meV the length √(ħ/2mω) is 10.5 Å. The polaron is bound by 269 meV, and its mass is 3.1. None of these numbers for the holes counts as a value, since the crystal would distort.", "The remaining notes are on the crystal's structure and ground state.", "The crystal lies 49 meV per atom above another structure of this formula, one from our own calculations in space group P-1."]}, "run_times": {"this_property": ["r²SCAN DFPT Γ-point phonons, permittivity and Born charges with their ground state (8 atoms, 5×5×5 k-mesh, further k-points of its own for the field's response): 16 s on 16 vCPUs (AMD EPYC).", "r²SCAN single point with band energies (8 atoms, 4×4×4 k-mesh, bands at 35 k-points): 7 s on 4 vCPUs (AMD EPYC).", "Together these used 4.7 vCPU-minutes."]}}